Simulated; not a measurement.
{"formula": "Ba3V4(PO4)6", "space_group": "P2_1", "property": "band gap", "method": {"name": "HSE06, without phonons or spin–orbit coupling", "program": "dft", "known_error": "In our tests on seven magnetic oxides of Ti or V, HSE06's gap was 0.9 to 2.2 eV wider than the measured one."}, "notes": ["Excitations within a partly filled d shell can absorb light far below this gap.", "Coordinates of k are in the reciprocal axes of the conventional cell.", "The remaining notes are on the crystal's structure and ground state.", "r²SCAN+U can choose the wrong magnetic order, or give one to a crystal that really has none."], "caution": "The crystal's structure or ground state is in some doubt; see the notes after the results.", "structure": {"cell": {"a": 9.888, "b": 9.925, "c": 9.967, "beta": 90.09}, "sites": [["Ba", "2a", 0.0717, 0, 0.1962], ["Ba", "2a", 0.2925, 0.2418, 0.9542], ["Ba", "2a", 0.4303, 0.8676, 0.6648], ["V", "2a", 0.0808, 0.8507, 0.8328], ["V", "2a", 0.1467, 0.2964, 0.5995], ["V", "2a", 0.3564, 0.5929, 0.1041], ["V", "2a", 0.4092, 0.0261, 0.3363], ["P", "2a", 0.0392, 0.6622, 0.1162], ["P", "2a", 0.1256, 0.9824, 0.5234], ["P", "2a", 0.2312, 0.3144, 0.2912], ["P", "2a", 0.2763, 0.5676, 0.7897], ["P", "2a", 0.3698, 0.9042, 0.0202], ["P", "2a", 0.4576, 0.2141, 0.6274], ["O", "2a", 0.0131, 0.5109, 0.0996], ["O", "2a", -0.0043, 0.7263, 0.9803], ["O", "2a", 0.0113, 0.9023, 0.4571], ["O", "2a", 0.0481, 0.2342, 0.7791], ["O", "2a", 0.0917, 0.1323, 0.5104], ["O", "2a", 0.0808, 0.2932, 0.261], ["O", "2a", 0.1597, 0.9421, 0.6673], ["O", "2a", 0.1892, 0.6889, 0.1443], ["O", "2a", 0.1991, 0.7011, 0.7803], ["O", "2a", 0.1978, 0.4609, 0.7124], ["O", "2a", 0.23, 0.9257, 0.9541], ["O", "2a", 0.2575, 0.3554, 0.4353], ["O", "2a", 0.2521, 0.9523, 0.4367], ["O", "2a", 0.2827, 0.5152, 0.9361], ["O", "2a", 0.3012, 0.411, 0.1922], ["O", "2a", 0.2984, 0.1757, 0.2563], ["O", "2a", 0.3112, 0.2137, 0.6827], ["O", "2a", 0.3515, 0.9353, 0.1686], ["O", "2a", 0.4188, 0.5958, 0.7378], ["O", "2a", 0.4282, 0.7622, 0.0009], ["O", "2a", 0.4558, 0.6429, 0.2668], ["O", "2a", 0.463, 1.0061, 0.9491], ["O", "2a", 0.4662, 0.1317, 0.4986], ["O", "2a", 0.4969, 0.8575, 0.4032]], "relaxed_in": "r²SCAN+U (U = 1 eV on V)", "starting_structure": "a calculated one from the Materials Project"}, "values": {"band_gap_eV": 3.09, "gap_type": "direct", "valence_top_at": "zone-boundary point k = (0, 0, 0.5)", "conduction_bottom_at": "zone-boundary point k = (0, 0, 0.5)", "least_direct_gap_eV": 3.09, "sizes_of_the_largest_moments_within_atomic_spheres_μB": {"V": 1.55}}, "ground_state": {"method": "r²SCAN+U", "program": "dft", "energy_above_hull_meV_per_atom": 0, "band_gap_eV": 1.43, "magnetic_order": "ferromagnetic", "kind_of_order_is_decided_in_this_method": false}, "notes_on_the_results": {"notes": ["Both edges belong to the majority spin.", "The remaining notes are on the crystal's structure and ground state.", "The magnetic order is undecided, since the lowest states are too close to rank with confidence.", "The gap depends on the order: in r²SCAN+U and on the same k-points, another state, with opposed spins and no net moment, has a gap that is 0.10 eV wider."]}, "run_times": {"this_property": ["HSE06 single point with band energies (74 atoms, 4 k-points, bands at 4 k-points, spin-polarised): 2.4 min on 32 vCPUs (Intel Xeon)."]}}